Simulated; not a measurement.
{"formula": "Ag2ZnNiF6", "space_group": "P-1", "property": "refractive index and optical absorption", "method": {"name": "r²SCAN+U by independent particles, moved to HSE06's gap, without excitons, local fields, phonons or spin–orbit coupling", "program": "dft", "known_error": "We have no test on magnets, and in our tests on 54 other crystals with direct gaps over 1.2 eV, it missed the refractive index measured below the gap by 3% on average."}, "notes": ["In a magnet one shift for all transitions is crude, and those within an ion's own shell, which colour many such crystals, are missing.", "The onsets share the error of HSE06's gap. In our tests on 44 magnetic insulators of 3d metals, HSE06 missed the measured gap, mostly an edge of absorption, by 0.7 eV on average, and was usually too wide.", "The remaining notes are on the crystal's structure and ground state.", "The crystal's structure is within 0.1 Å of space group C2/m.", "In our tests on five chlorides and bromides, the gap in r²SCAN with a U was up to 1.5 eV too narrow. We have tested no fluoride, whose gap may be several eV too narrow.", "r²SCAN+U can choose the wrong magnetic order, or give one to a crystal that really has none."], "values": {"refractive_index_at_long_wavelengths": 1.65, "electronic_permittivity": 2.72, "refractive_index_at_589_nm": 1.67, "birefringence_at_long_wavelengths": 0.001, "birefringence_at_589_nm": 0.001, "abbe_number": 53, "onset_of_direct_absorption_at_1_per_μm_eV": 4.51, "onset_above_band_gap_eV": 0.69, "onset_of_direct_absorption_at_10_per_μm_eV": 6.6, "direct_absorption_at_589_nm_per_μm": 0, "efficiency_of_an_ideal_solar_cell_0.5_μm_thick_by_direct_absorption_percent": 0.0}, "structure": {"cell": {"a": 5.557, "b": 5.554, "c": 5.568, "alpha": 119.73, "beta": 119.22, "gamma": 90.76}, "sites": [["Ag", "2i", 0.2562, 0.7493, 0.5053], ["Zn", "1a", 0, 0, 0], ["Ni", "1e", 0.5, 0.5, 0], ["F", "2i", 0.163, 0.2585, 0.9193], ["F", "2i", 0.295, 0.2947, 0.5023], ["F", "2i", 0.3016, 0.7993, 0.0005]], "relaxed_in": "r²SCAN+U (U = 2.4 eV on Ni)", "starting_structure": "a calculated one from the Alexandria database"}, "ground_state": {"method": "r²SCAN+U", "program": "dft", "energy_above_hull_meV_per_atom": 2, "magnetic_order": "antiferromagnetic"}, "notes_on_the_results": {"notes": ["Every transition is moved up by 1.50 eV, which makes the least direct gap 3.82 eV, as in HSE06. That is also its band gap.", "The transition across r²SCAN+U's least direct gap is forbidden or nearly so: its Kane energy 2|p|²/m is under 0.01 eV. The first transition at that point whose mean Kane energy is 1 eV or more lies 2.71 eV higher.", "Direct absorption that is under 1 per μm, but can still matter in a thick piece, begins at the least direct gap of 3.82 eV.", "Some polarisation reaches 1 per μm at 4.46 eV, and at 4.55 eV all of them do, a spread of 0.09 eV. The first polarisation lies at 56° from a and the last at 35° from c, 89° apart.", "Up to 11 eV, the mean ε₂, smoothed, has a peak of 1.8 at 7.9 eV."]}, "run_times": {"this_property": ["HSE06 single point with band energies (20 atoms, 32 k-points, bands at 2 k-points, spin-polarised): 81 s on 16 vCPUs (AMD EPYC).", "r²SCAN+U single point with independent-particle optics, 2 runs (20 atoms, 196 k-points, spin-polarised): 2.0 min (1 k-point for the optics, 38 empty bands) and 28 min (66 empty bands) on 16 vCPUs.", "Together these used 8.4 vCPU-hours."]}}